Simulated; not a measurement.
{"pair": "Li–Mg", "atomic_numbers": [3, 12], "series": ["Short-range repulsion between Li and another atom", "Short-range repulsion between Mg and another atom"], "about": "The energy of two neutral atoms as they're pushed together, over that of the separate atoms in the same method. It sets how an ion scatters and slows in plasma etching, sputtering and implantation. Each value is that of the lowest electronic state found with the nuclei at rest. A real collision can be too fast to stay in that state, and can eject electrons, and in a solid the neighbours change the last few eV.", "method": "All-electron calculations in PySCF, spin-unrestricted, with scalar relativity (spin-free X2C), Gaussian nuclei, density fitting and no spin–orbit coupling. The basis is Dyall's uncontracted all-electron triple-zeta one, to which we added even-tempered diffuse functions, and d and f functions in its gaps. It has no counterpoise correction. Of the functionals, r²SCAN is the main one, and only ωB97M-V has a term for dispersion.", "search": "At each distance r²SCAN searched the spins and the numbers of filled σ, π, δ and φ orbitals, in the like double-zeta basis, with real orbitals and the symmetry C2v. It moved one electron at a time, tried the neighbouring distances' configurations and orbitals, and tried opposite spins on the two atoms. The other methods ranked up to twelve of its configurations within 2 eV of its lowest, in that basis. Its own lowest few and each of theirs were then run in the triple-zeta basis, where each method gives its lowest. They all start from r²SCAN's orbitals, so they can miss a state that it puts higher or lacks, as where Hartree–Fock would part the two spins further, or slide into another of the same symmetry. No solution's stability was tested, so one may be a saddle point, and too high. For each free atom, up to eight within 2 eV were run in every method. A d-block atom was also run from every high-spin filling of its s and d orbitals, and of their hybrids. Under about 100 eV, Hartree–Fock then made a like search of its own for the pair, and gives the lower of its two results. MP2 and CCSD(T) weren't run on that search's states.", "correlated_methods": "CCSD(T) is unrestricted MP2 in the triple-zeta basis, plus the difference between CCSD(T) and MP2 in the double-zeta one, without its highest empty orbitals. For the pair it's the lowest over the configurations that are lowest in r²SCAN, ωB97M-V or MP2. A run with an amplitude over 0.6 has broken down, and isn't counted, for the pair or for an atom. CCSD(T) also needs the same Hartree–Fock determinant in both bases. So under 100 eV it isn't given where a jump in the difference between their MP2 correlation energies suggests otherwise, as at about 0.2% of points. MP2 and CCSD(T) correlate all 15 electrons.", "formulas": "ZBL, Kr–C and Molière aren't calculations of this pair. They're the general screened Coulomb formulas that simulators of sputtering and implantation use, with the last two on Firsov's screening length, as in SDTrimSP's manual (Mutzke et al., report IPP 2019-02).", "numerical_checks": "A sample of 89 pairs was searched again, about twice as widely. Atoms with open d shells are the hardest to search, and there is one such atom in 39 of those pairs, and two in 14. Of the sample's 1845 distances, the second search was over 0.05 eV lower at 5 (at worst by 0.08 eV, for Mg–La at 2.2 Å, or 4% of its energy of 2.11 eV), and the first at 4 (at worst by 0.12 eV, for Br–Zr at 2 Å, or 7.1% of its energy of -1.67 eV). At 24 test geometries of 12 pairs, a much finer grid, exact integrals on the same density, and dropping fewer nearly dependent functions each moved r²SCAN's repulsion by at most 0.004 eV, and at most 0.7%.", "lab_check": "This sort of pair hasn't been checked against measurements, which we have only for pairs of noble gases. Pairs of noble gases missed our check against 26 curves of 14 pairs, which were fitted to the scattering of fast beams between 1954 and 1974, and mostly come from one review (Leonas, Sov. Phys. Usp. 15, 266 (1973)). At the middles of those curves, from 0.4 to 78 eV, r²SCAN's closest approach is off by a mean 5.4% (the mark was 5%, the signed mean is +3.7% and the worst 13%), CCSD(T)'s by 5.4% and the ZBL formula's by 9.7%. In its changes between pairs, of a mean 0.61 Å, r²SCAN is off by 21% (the mark was a third), with the right sign in 219 of the 222 over 0.1 Å.", "free_atoms_in_r²SCAN": {"Li": {"spin": 1, "highest_filled_level_eV": -3.26}, "Mg": {"spin": 0, "highest_filled_level_eV": -4.82}}, "energies_eV": [{"distance_Å": 0.05, "r²SCAN": 7508.8, "LDA": 7509.6, "PBE0": 7509.4, "ωB97M-V": 7510.0, "Hartree–Fock": 7510.7, "MP2": 7509.4, "CCSD(T)": 7509.3, "ZBL": 7370.3, "Kr–C": 7698.1, "Molière": 7331.4}, {"distance_Å": 0.07, "r²SCAN": 4826.6, "LDA": 4826.4, "PBE0": 4827.3, "ωB97M-V": 4828.3, "Hartree–Fock": 4828.8, "MP2": 4827.7, "CCSD(T)": 4827.6, "ZBL": 4683.1, "Kr–C": 4936.7, "Molière": 4694.7}, {"distance_Å": 0.1, "r²SCAN": 2908.1, "LDA": 2906.9, "PBE0": 2908.6, "ωB97M-V": 2909.5, "Hartree–Fock": 2910.1, "MP2": 2909.2, "CCSD(T)": 2908.9, "ZBL": 2790.1, "Kr–C": 2971.0, "Molière": 2830.6}, {"distance_Å": 0.125, "r²SCAN": 2056.1, "LDA": 2054.9, "PBE0": 2056.6, "ωB97M-V": 2057.3, "Hartree–Fock": 2057.7, "MP2": 2056.9, "CCSD(T)": 2056.7, "ZBL": 1971.0, "Kr–C": 2113.7, "Molière": 2017.9}, {"distance_Å": 0.15, "r²SCAN": 1516.1, "LDA": 1515.1, "PBE0": 1516.4, "ωB97M-V": 1517.2, "Hartree–Fock": 1517.2, "MP2": 1516.6, "CCSD(T)": 1516.5, "ZBL": 1460.3, "Kr–C": 1577.1, "Molière": 1508.1}, {"distance_Å": 0.2, "r²SCAN": 900.9, "LDA": 899.8, "PBE0": 901.0, "ωB97M-V": 901.8, "Hartree–Fock": 901.6, "MP2": 901.1, "CCSD(T)": 901.1, "ZBL": 878.7, "Kr–C": 964.5, "Molière": 924.5}, {"distance_Å": 0.25, "r²SCAN": 587.4, "LDA": 585.9, "PBE0": 587.3, "ωB97M-V": 588.0, "Hartree–Fock": 587.9, "MP2": 587.4, "CCSD(T)": 587.4, "ZBL": 572.3, "Kr–C": 640.5, "Molière": 616.0}, {"distance_Å": 0.3, "r²SCAN": 413.2, "LDA": 411.4, "PBE0": 413.0, "ωB97M-V": 413.7, "Hartree–Fock": 413.9, "MP2": 413.4, "CCSD(T)": 413.3, "ZBL": 392.5, "Kr–C": 448.9, "Molière": 434.7}, {"distance_Å": 0.35, "r²SCAN": 308.9, "LDA": 306.9, "PBE0": 308.8, "ωB97M-V": 309.6, "Hartree–Fock": 310.3, "MP2": 309.6, "CCSD(T)": 309.4, "ZBL": 279.5, "Kr–C": 326.8, "Molière": 320.0}, {"distance_Å": 0.4, "r²SCAN": 238.7, "LDA": 236.2, "PBE0": 238.7, "ωB97M-V": 239.1, "Hartree–Fock": 241.5, "MP2": 240.2, "CCSD(T)": 239.7, "ZBL": 204.9, "Kr–C": 244.8, "Molière": 243.3}, {"distance_Å": 0.45, "r²SCAN": 184.8, "LDA": 182.6, "PBE0": 184.9, "ωB97M-V": 185.2, "Hartree–Fock": 187.9, "MP2": 186.1, "CCSD(T)": 185.9, "ZBL": 153.7, "Kr–C": 187.4, "Molière": 189.8}, {"distance_Å": 0.5, "r²SCAN": 142.8, "LDA": 140.9, "PBE0": 142.8, "ωB97M-V": 143.1, "Hartree–Fock": 145.2, "MP2": 143.7, "CCSD(T)": 143.5, "ZBL": 117.5, "Kr–C": 146.0, "Molière": 151.1}, {"distance_Å": 0.6, "r²SCAN": 85.66, "LDA": 84.37, "PBE0": 85.6, "ωB97M-V": 85.84, "Hartree–Fock": 87.08, "MP2": 86.05, "CCSD(T)": 85.86, "ZBL": 72.0, "Kr–C": 92.33, "Molière": 100.2}, {"distance_Å": 0.7, "r²SCAN": 52.6, "LDA": 51.68, "PBE0": 52.6, "ωB97M-V": 52.82, "Hartree–Fock": 53.59, "MP2": 52.9, "CCSD(T)": 52.66, "ZBL": 46.32, "Kr–C": 60.93, "Molière": 69.43}, {"distance_Å": 0.8, "r²SCAN": 33.52, "LDA": 32.83, "PBE0": 33.58, "ωB97M-V": 33.8, "Hartree–Fock": 34.31, "MP2": 33.83, "CCSD(T)": 33.56, "ZBL": 30.92, "Kr–C": 41.56, "Molière": 49.54}, {"distance_Å": 0.9, "r²SCAN": 22.35, "LDA": 21.82, "PBE0": 22.45, "ωB97M-V": 22.67, "Hartree–Fock": 23.05, "MP2": 22.7, "CCSD(T)": 22.42, "ZBL": 21.25, "Kr–C": 29.12, "Molière": 36.09}, {"distance_Å": 1.0, "r²SCAN": 15.65, "LDA": 15.24, "PBE0": 15.77, "ωB97M-V": 15.99, "Hartree–Fock": 16.3, "MP2": 16.03, "CCSD(T)": 15.75, "ZBL": 14.95, "Kr–C": 20.85, "Molière": 26.7}, {"distance_Å": 1.1, "r²SCAN": 11.47, "LDA": 11.15, "PBE0": 11.6, "ωB97M-V": 11.82, "Hartree–Fock": 12.1, "MP2": 11.88, "CCSD(T)": 11.61, "ZBL": 10.71, "Kr–C": 15.22, "Molière": 19.99}, {"distance_Å": 1.2, "r²SCAN": 8.722, "LDA": 8.459, "PBE0": 8.85, "ωB97M-V": 9.073, "Hartree–Fock": 9.34, "MP2": 9.14, "CCSD(T)": 8.884, "ZBL": 7.8, "Kr–C": 11.28, "Molière": 15.1}, {"distance_Å": 1.3, "r²SCAN": 6.796, "LDA": 6.574, "PBE0": 6.915, "ωB97M-V": 7.14, "Hartree–Fock": 7.409, "MP2": 7.218, "CCSD(T)": 6.977, "ZBL": 5.756, "Kr–C": 8.469, "Molière": 11.5}, {"distance_Å": 1.4, "r²SCAN": 5.364, "LDA": 5.164, "PBE0": 5.467, "ωB97M-V": 5.693, "Hartree–Fock": 5.968, "MP2": 5.78, "CCSD(T)": 5.554, "ZBL": 4.298, "Kr–C": 6.432, "Molière": 8.807}, {"distance_Å": 1.5, "r²SCAN": 4.248, "LDA": 4.058, "PBE0": 4.333, "ωB97M-V": 4.557, "Hartree–Fock": 4.838, "MP2": 4.651, "CCSD(T)": 4.438, "ZBL": 3.243, "Kr–C": 4.931, "Molière": 6.781}, {"distance_Å": 1.6, "r²SCAN": 3.354, "LDA": 3.17, "PBE0": 3.422, "ωB97M-V": 3.643, "Hartree–Fock": 3.928, "MP2": 3.742, "CCSD(T)": 3.54, "ZBL": 2.47, "Kr–C": 3.811, "Molière": 5.246}, {"distance_Å": 1.8, "r²SCAN": 2.047, "LDA": 1.886, "PBE0": 2.097, "ωB97M-V": 2.314, "Hartree–Fock": 2.587, "MP2": 2.418, "CCSD(T)": 2.229, "ZBL": 1.471, "Kr–C": 2.321, "Molière": 3.175}, {"distance_Å": 2.0, "r²SCAN": 1.22, "LDA": 1.033, "PBE0": 1.246, "ωB97M-V": 1.358, "Hartree–Fock": 1.731, "MP2": 1.496, "CCSD(T)": 1.328, "ZBL": 0.903, "Kr–C": 1.443, "Molière": 1.946}, {"distance_Å": 2.2, "r²SCAN": 0.504, "LDA": 0.371, "PBE0": 0.543, "ωB97M-V": 0.678, "Hartree–Fock": 0.995, "MP2": 0.795, "CCSD(T)": 0.641, "ZBL": 0.57, "Kr–C": 0.91, "Molière": 1.205}, {"distance_Å": 2.4, "r²SCAN": 0.067, "LDA": -0.022, "PBE0": 0.118, "ωB97M-V": 0.277, "Hartree–Fock": 0.522, "MP2": 0.372, "CCSD(T)": 0.23, "ZBL": 0.368, "Kr–C": 0.581, "Molière": 0.752}, {"distance_Å": 2.6, "r²SCAN": -0.178, "LDA": -0.234, "PBE0": -0.118, "ωB97M-V": 0.057, "Hartree–Fock": 0.245, "MP2": 0.139, "CCSD(T)": 0.005, "ZBL": 0.243, "Kr–C": 0.374, "Molière": 0.473}], "closest_approach": {"about": "The turning point of a head-on collision with that energy in the centre-of-mass frame, by interpolating each method's energies.", "values": [{"energy_eV": 1, "distance_Å": {"r²SCAN": 2.056, "LDA": 2.009, "PBE0": 2.063, "ωB97M-V": 2.094, "Hartree–Fock": 2.198, "MP2": 2.132, "CCSD(T)": 2.086, "ZBL": 1.957, "Kr–C": 2.159, "Molière": 2.279}, "formulas'_errors_in_%_of_r²SCAN's_distance": {"ZBL": -4.8, "Kr–C": 5.0, "Molière": 10.8}, "of_the_methods_but_Hartree–Fock": {"spread_in_%_of_r²SCAN's_distance": 6.0, "against_ZBL": "all stop the atoms farther apart"}}, {"energy_eV": 3, "distance_Å": {"r²SCAN": 1.646, "LDA": 1.622, "PBE0": 1.654, "ωB97M-V": 1.687, "Hartree–Fock": 1.728, "MP2": 1.702, "CCSD(T)": 1.673, "ZBL": 1.528, "Kr–C": 1.695, "Molière": 1.823}, "formulas'_errors_in_%_of_r²SCAN's_distance": {"ZBL": -7.1, "Kr–C": 3.0, "Molière": 10.8}, "of_the_methods_but_Hartree–Fock": {"spread_in_%_of_r²SCAN's_distance": 4.9, "against_ZBL": "all stop the atoms farther apart"}}, {"energy_eV": 10, "distance_Å": {"r²SCAN": 1.149, "LDA": 1.138, "PBE0": 1.154, "ωB97M-V": 1.162, "Hartree–Fock": 1.172, "MP2": 1.164, "CCSD(T)": 1.154, "ZBL": 1.121, "Kr–C": 1.241, "Molière": 1.352}, "formulas'_errors_in_%_of_r²SCAN's_distance": {"ZBL": -2.4, "Kr–C": 8.1, "Molière": 17.7}, "of_the_methods_but_Hartree–Fock": {"spread_in_%_of_r²SCAN's_distance": 2.3, "against_ZBL": "all stop the atoms farther apart"}}, {"energy_eV": 30, "distance_Å": {"r²SCAN": 0.826, "LDA": 0.821, "PBE0": 0.827, "ωB97M-V": 0.829, "Hartree–Fock": 0.832, "MP2": 0.829, "CCSD(T)": 0.827, "ZBL": 0.808, "Kr–C": 0.891, "Molière": 0.961}, "formulas'_errors_in_%_of_r²SCAN's_distance": {"ZBL": -2.2, "Kr–C": 7.9, "Molière": 16.3}, "of_the_methods_but_Hartree–Fock": {"spread_in_%_of_r²SCAN's_distance": 0.9, "against_ZBL": "all stop the atoms farther apart"}}, {"energy_eV": 100, "distance_Å": {"r²SCAN": 0.569, "LDA": 0.566, "PBE0": 0.569, "ωB97M-V": 0.57, "Hartree–Fock": 0.572, "MP2": 0.57, "CCSD(T)": 0.57, "ZBL": 0.532, "Kr–C": 0.582, "Molière": 0.601}, "formulas'_errors_in_%_of_r²SCAN's_distance": {"ZBL": -6.6, "Kr–C": 2.2, "Molière": 5.5}, "of_the_methods_but_Hartree–Fock": {"spread_in_%_of_r²SCAN's_distance": 0.7, "against_ZBL": "all stop the atoms farther apart"}}, {"energy_eV": 300, "distance_Å": {"r²SCAN": 0.3554, "LDA": 0.3541, "PBE0": 0.3554, "ωB97M-V": 0.3558, "Hartree–Fock": 0.3564, "MP2": 0.3559, "CCSD(T)": 0.3558, "ZBL": 0.3392, "Kr–C": 0.3644, "Molière": 0.3613}, "formulas'_errors_in_%_of_r²SCAN's_distance": {"ZBL": -4.6, "Kr–C": 2.5, "Molière": 1.7}, "of_the_methods_but_Hartree–Fock": {"spread_in_%_of_r²SCAN's_distance": 0.5, "against_ZBL": "all stop the atoms farther apart"}}, {"energy_eV": 1000, "distance_Å": {"r²SCAN": 0.1891, "LDA": 0.189, "PBE0": 0.1891, "ωB97M-V": 0.1892, "Hartree–Fock": 0.1891, "MP2": 0.1891, "CCSD(T)": 0.1891, "ZBL": 0.1863, "Kr–C": 0.196, "Molière": 0.1913}, "formulas'_errors_in_%_of_r²SCAN's_distance": {"ZBL": -1.4, "Kr–C": 3.6, "Molière": 1.2}, "of_the_methods_but_Hartree–Fock": {"spread_in_%_of_r²SCAN's_distance": 0.1, "against_ZBL": "all stop the atoms farther apart"}}, {"energy_eV": 3000, "distance_Å": {"r²SCAN": 0.0979, "LDA": 0.0979, "PBE0": 0.0979, "ωB97M-V": 0.098, "Hartree–Fock": 0.098, "MP2": 0.098, "CCSD(T)": 0.0979, "ZBL": 0.0953, "Kr–C": 0.0993, "Molière": 0.0961}, "formulas'_errors_in_%_of_r²SCAN's_distance": {"ZBL": -2.7, "Kr–C": 1.5, "Molière": -1.8}, "of_the_methods_but_Hartree–Fock": {"spread_in_%_of_r²SCAN's_distance": 0.1, "against_ZBL": "all stop the atoms farther apart"}}]}, "momentum_transfer_cross_section": {"about": "The classical scattering integral of 1 − cos θ over the impact area, at that energy in the centre-of-mass frame, by our own quadrature. A calculated curve counts only where it's positive, so the pair's attraction is left out. The nuclear stopping is the energy that the moving atom loses to one at rest, integrated over the impact area, and so is that area times half its loss in a head-on collision. It's for the elements' mean masses, and leaves out electronic stopping.", "values": [{"energy_eV": 100, "area_Å²": {"r²SCAN": 1.31, "LDA": 1.29, "PBE0": 1.31, "ωB97M-V": 1.31, "Hartree–Fock": 1.32, "MP2": 1.31, "CCSD(T)": 1.31, "ZBL": 1.19, "Kr–C": 1.44, "Molière": 1.6}, "formulas'_errors_in_%_of_r²SCAN's_area": {"ZBL": -9.1, "Kr–C": 9.9, "Molière": 22.5}, "nuclear_stopping": {"Li on Mg": {"energy_in_the_laboratory_eV": 129, "eV_Å²": {"r²SCAN": 58.0, "ZBL": 52.8}}, "Mg on Li": {"energy_in_the_laboratory_eV": 450, "eV_Å²": {"r²SCAN": 203.0, "ZBL": 185.0}}}}, {"energy_eV": 300, "area_Å²": {"r²SCAN": 0.592, "LDA": 0.586, "PBE0": 0.592, "ωB97M-V": 0.593, "Hartree–Fock": 0.598, "MP2": 0.594, "CCSD(T)": 0.594, "ZBL": 0.517, "Kr–C": 0.609, "Molière": 0.624}, "formulas'_errors_in_%_of_r²SCAN's_area": {"ZBL": -12.7, "Kr–C": 2.9, "Molière": 5.5}, "nuclear_stopping": {"Li on Mg": {"energy_in_the_laboratory_eV": 386, "eV_Å²": {"r²SCAN": 78.9, "ZBL": 68.9}}, "Mg on Li": {"energy_in_the_laboratory_eV": 1351, "eV_Å²": {"r²SCAN": 276.0, "ZBL": 241.0}}}}, {"energy_eV": 1000, "area_Å²": {"r²SCAN": 0.184, "LDA": 0.183, "PBE0": 0.184, "ωB97M-V": 0.184, "Hartree–Fock": 0.185, "MP2": 0.184, "CCSD(T)": 0.184, "ZBL": 0.175, "Kr–C": 0.198, "Molière": 0.192}, "formulas'_errors_in_%_of_r²SCAN's_area": {"ZBL": -5.0, "Kr–C": 7.4, "Molière": 4.0}, "nuclear_stopping": {"Li on Mg": {"energy_in_the_laboratory_eV": 1286, "eV_Å²": {"r²SCAN": 81.8, "ZBL": 77.7}}, "Mg on Li": {"energy_in_the_laboratory_eV": 4502, "eV_Å²": {"r²SCAN": 286.0, "ZBL": 272.0}}}}, {"energy_eV": 3000, "area_Å²": {"r²SCAN": 0.0557, "LDA": 0.0556, "PBE0": 0.0557, "ωB97M-V": 0.0558, "Hartree–Fock": 0.0558, "MP2": 0.0557, "CCSD(T)": 0.0557, "ZBL": 0.0531, "Kr–C": 0.0585, "Molière": 0.0555}, "formulas'_errors_in_%_of_r²SCAN's_area": {"ZBL": -4.7, "Kr–C": 5.0, "Molière": -0.4}, "nuclear_stopping": {"Li on Mg": {"energy_in_the_laboratory_eV": 3857, "eV_Å²": {"r²SCAN": 74.2, "ZBL": 70.7}}, "Mg on Li": {"energy_in_the_laboratory_eV": 13506, "eV_Å²": {"r²SCAN": 260.0, "ZBL": 248.0}}}}]}, "electronic_states": {"about": "In r²SCAN. The screening is the energy as a share of the bare nuclei's repulsion. The spin is the excess of electrons with one spin over those with the other, or 2S. Where S² is well over S(S + 1), the determinant mixes several spin states, and its spin needn't be the true ground state's. Other methods' spins are given where their lowest configuration's differs. A dipole is positive if the second atom's end is. The next configuration's energy is over the lowest's, and is given only where one that was run lies within 1 eV. It has to differ in its numbers of σ, π, δ or φ electrons, or of doubly filled orbitals.", "values": [{"distance_Å": 0.05, "screening": 0.724, "electrons": "9 σ, 6 π", "spin": 3, "S²": 3.75, "highest_filled_level_eV": -6.74, "dipole_D": 0.17, "starts_tried": 9}, {"distance_Å": 0.07, "screening": 0.652, "electrons": "9 σ, 6 π", "spin": 3, "S²": 3.75, "highest_filled_level_eV": -6.61, "dipole_D": 0.42, "spin_in_other_methods": {"ωB97M-V": 1}, "next_configuration_eV": 0.45, "starts_tried": 9}, {"distance_Å": 0.1, "screening": 0.561, "electrons": "9 σ, 6 π", "spin": 3, "S²": 3.75, "highest_filled_level_eV": -6.3, "dipole_D": 0.37, "spin_in_other_methods": {"LDA": 1, "PBE0": 1, "ωB97M-V": 1, "CCSD(T)": 1}, "next_configuration_eV": 0.2, "starts_tried": 10}, {"distance_Å": 0.125, "screening": 0.496, "electrons": "9 σ, 6 π", "spin": 3, "S²": 3.75, "highest_filled_level_eV": -6.07, "dipole_D": 0.1, "spin_in_other_methods": {"LDA": 1, "ωB97M-V": 1, "CCSD(T)": 1}, "next_configuration_eV": 0.31, "starts_tried": 10}, {"distance_Å": 0.15, "screening": 0.439, "electrons": "9 σ, 6 π", "spin": 3, "S²": 3.75, "highest_filled_level_eV": -5.92, "dipole_D": -0.13, "spin_in_other_methods": {"LDA": 1, "ωB97M-V": 1, "CCSD(T)": 1}, "next_configuration_eV": 0.48, "starts_tried": 9}, {"distance_Å": 0.2, "screening": 0.348, "electrons": "9 σ, 6 π", "spin": 3, "S²": 3.75, "highest_filled_level_eV": -5.76, "dipole_D": -0.39, "next_configuration_eV": 0.77, "starts_tried": 9}, {"distance_Å": 0.25, "screening": 0.283, "electrons": "9 σ, 6 π", "spin": 3, "S²": 3.75, "highest_filled_level_eV": -5.71, "dipole_D": -0.41, "next_configuration_eV": 0.93, "starts_tried": 9}, {"distance_Å": 0.3, "screening": 0.239, "electrons": "9 σ, 6 π", "spin": 3, "S²": 3.75, "highest_filled_level_eV": -5.67, "dipole_D": -0.27, "next_configuration_eV": 0.92, "starts_tried": 9}, {"distance_Å": 0.35, "screening": 0.209, "electrons": "9 σ, 6 π", "spin": 3, "S²": 3.75, "highest_filled_level_eV": -5.5, "dipole_D": 0.05, "next_configuration_eV": 0.52, "starts_tried": 11}, {"distance_Å": 0.4, "screening": 0.184, "electrons": "10 σ, 5 π", "spin": 1, "S²": 0.85, "highest_filled_level_eV": -4.49, "dipole_D": -0.98, "spin_in_other_methods": {"Hartree–Fock": 3}, "next_configuration_eV": 0.33, "starts_tried": 11}, {"distance_Å": 0.45, "screening": 0.16, "electrons": "10 σ, 5 π", "spin": 1, "S²": 0.8, "highest_filled_level_eV": -3.87, "dipole_D": -0.26, "next_configuration_eV": 0.82, "starts_tried": 11}, {"distance_Å": 0.5, "screening": 0.138, "electrons": "10 σ, 5 π", "spin": 1, "S²": 0.78, "highest_filled_level_eV": -3.64, "dipole_D": 0.18, "next_configuration_eV": 0.59, "starts_tried": 10}, {"distance_Å": 0.6, "screening": 0.0992, "electrons": "10 σ, 5 π", "spin": 1, "S²": 0.78, "highest_filled_level_eV": -3.62, "dipole_D": 0.39, "next_configuration_eV": 0.64, "starts_tried": 10}, {"distance_Å": 0.7, "screening": 0.071, "electrons": "10 σ, 5 π", "spin": 1, "S²": 0.79, "highest_filled_level_eV": -3.73, "dipole_D": 0.23, "next_configuration_eV": 0.82, "starts_tried": 11}, {"distance_Å": 0.8, "screening": 0.0517, "electrons": "10 σ, 5 π", "spin": 1, "S²": 0.8, "highest_filled_level_eV": -3.84, "dipole_D": -0.05, "next_configuration_eV": 0.98, "starts_tried": 11}, {"distance_Å": 0.9, "screening": 0.0388, "electrons": "10 σ, 5 π", "spin": 1, "S²": 0.81, "highest_filled_level_eV": -3.9, "dipole_D": -0.37, "next_configuration_eV": 0.82, "starts_tried": 11}, {"distance_Å": 1.0, "screening": 0.0302, "electrons": "10 σ, 5 π", "spin": 1, "S²": 0.81, "highest_filled_level_eV": -3.9, "dipole_D": -0.69, "next_configuration_eV": 0.74, "starts_tried": 11}, {"distance_Å": 1.1, "screening": 0.0243, "electrons": "10 σ, 5 π", "spin": 1, "S²": 0.81, "highest_filled_level_eV": -3.85, "dipole_D": -0.97, "next_configuration_eV": 0.73, "starts_tried": 11}, {"distance_Å": 1.2, "screening": 0.0202, "electrons": "10 σ, 5 π", "spin": 1, "S²": 0.81, "highest_filled_level_eV": -3.75, "dipole_D": -1.19, "next_configuration_eV": 0.78, "starts_tried": 11}, {"distance_Å": 1.3, "screening": 0.017, "electrons": "10 σ, 5 π", "spin": 1, "S²": 0.81, "highest_filled_level_eV": -3.61, "dipole_D": -1.35, "next_configuration_eV": 0.89, "starts_tried": 11}, {"distance_Å": 1.4, "screening": 0.0145, "electrons": "10 σ, 5 π", "spin": 1, "S²": 0.81, "highest_filled_level_eV": -3.45, "dipole_D": -1.45, "next_configuration_eV": 0.85, "starts_tried": 11}, {"distance_Å": 1.5, "screening": 0.0123, "electrons": "10 σ, 5 π", "spin": 1, "S²": 0.8, "highest_filled_level_eV": -3.29, "dipole_D": -1.5, "next_configuration_eV": 0.72, "starts_tried": 11}, {"distance_Å": 1.6, "screening": 0.0104, "electrons": "10 σ, 5 π", "spin": 1, "S²": 0.8, "highest_filled_level_eV": -3.13, "dipole_D": -1.52, "next_configuration_eV": 0.58, "starts_tried": 11}, {"distance_Å": 1.8, "screening": 0.00711, "electrons": "10 σ, 5 π", "spin": 1, "S²": 0.79, "highest_filled_level_eV": -2.86, "dipole_D": -1.57, "next_configuration_eV": 0.29, "starts_tried": 12}, {"distance_Å": 2.0, "screening": 0.00471, "electrons": "10 σ, 5 π", "spin": 1, "S²": 0.78, "highest_filled_level_eV": -2.65, "dipole_D": -1.7, "next_configuration_eV": 0.01, "starts_tried": 12}, {"distance_Å": 2.2, "screening": 0.00214, "electrons": "11 σ, 4 π", "spin": 1, "S²": 0.77, "highest_filled_level_eV": -2.92, "dipole_D": -0.94, "next_configuration_eV": 0.24, "starts_tried": 12}, {"distance_Å": 2.4, "screening": 0.000308, "electrons": "11 σ, 4 π", "spin": 1, "S²": 0.77, "highest_filled_level_eV": -2.95, "dipole_D": -1.19, "next_configuration_eV": 0.44, "starts_tried": 9}, {"distance_Å": 2.6, "screening": -0.000893, "electrons": "11 σ, 4 π", "spin": 1, "S²": 0.77, "highest_filled_level_eV": -3.0, "dipole_D": -1.32, "next_configuration_eV": 0.62, "starts_tried": 9}]}, "convergence_with_the_basis": [{"distance_Å": 0.1, "r²SCAN_eV": {"double_zeta": 2912.5, "triple_zeta": 2908.1, "quadruple_zeta": 2907.6}, "triple_over_quadruple_in_%": 0.0}, {"distance_Å": 0.35, "r²SCAN_eV": {"double_zeta": 310.1, "triple_zeta": 308.9, "quadruple_zeta": 308.8}, "triple_over_quadruple_in_%": 0.1}, {"distance_Å": 0.8, "r²SCAN_eV": {"double_zeta": 33.67, "triple_zeta": 33.52, "quadruple_zeta": 33.51}, "triple_over_quadruple_in_%": 0.0}, {"distance_Å": 1.6, "r²SCAN_eV": {"double_zeta": 3.402, "triple_zeta": 3.354, "quadruple_zeta": 3.35}, "triple_over_quadruple_in_%": 0.1}], "against_VASP": {"about": "How close VASP's PAW files can come. These are other runs than those above: r²SCAN without spin and with Fermi smearing of 0.3 eV, for the pair and its atoms, so that both codes treat spin and occupations alike. The values are free energies. VASP had its PBE-made files, a cubic box of 11 Å and the stated cutoff. Its error is against PySCF with all electrons, and includes those of its frozen cores, its overlapping spheres, its cutoff and its box, and that of PySCF's basis. The box's reached 3.5% in tests with Cs, at 3 eV. VASP's error is given as a percentage only where the all-electron repulsion is over 3 eV. A null is a run that didn't converge or finish, as VASP's may not where its spheres overlap far.", "values": [{"distance_Å": 0.4, "all_electrons_eV": 238.6, "VASP_eV": {"Li and Mg at 400 eV": 41.21, "Li_sv and Mg_pv at 500 eV": 193.8, "Li_AE_GW and Mg_sv_GW at 900 eV": 332.3}, "error_in_%": {"Li and Mg at 400 eV": -82.7, "Li_sv and Mg_pv at 500 eV": -18.8, "Li_AE_GW and Mg_sv_GW at 900 eV": 39.3}}, {"distance_Å": 0.45, "all_electrons_eV": 184.7, "VASP_eV": {"Li and Mg at 400 eV": 34.7, "Li_sv and Mg_pv at 500 eV": 119.2, "Li_AE_GW and Mg_sv_GW at 900 eV": 242.2}, "error_in_%": {"Li and Mg at 400 eV": -81.2, "Li_sv and Mg_pv at 500 eV": -35.4, "Li_AE_GW and Mg_sv_GW at 900 eV": 31.2}}, {"distance_Å": 0.5, "all_electrons_eV": 142.6, "VASP_eV": {"Li and Mg at 400 eV": 29.86, "Li_sv and Mg_pv at 500 eV": 66.41, "Li_AE_GW and Mg_sv_GW at 900 eV": 177.8}, "error_in_%": {"Li and Mg at 400 eV": -79.1, "Li_sv and Mg_pv at 500 eV": -53.4, "Li_AE_GW and Mg_sv_GW at 900 eV": 24.6}}, {"distance_Å": 0.6, "all_electrons_eV": 85.48, "VASP_eV": {"Li and Mg at 400 eV": 23.23, "Li_sv and Mg_pv at 500 eV": 13.51, "Li_AE_GW and Mg_sv_GW at 900 eV": 98.18}, "error_in_%": {"Li and Mg at 400 eV": -72.8, "Li_sv and Mg_pv at 500 eV": -84.2, "Li_AE_GW and Mg_sv_GW at 900 eV": 14.9}}, {"distance_Å": 0.7, "all_electrons_eV": 52.44, "VASP_eV": {"Li and Mg at 400 eV": 18.81, "Li_sv and Mg_pv at 500 eV": 13.69, "Li_AE_GW and Mg_sv_GW at 900 eV": 57.1}, "error_in_%": {"Li and Mg at 400 eV": -64.1, "Li_sv and Mg_pv at 500 eV": -73.9, "Li_AE_GW and Mg_sv_GW at 900 eV": 8.9}}, {"distance_Å": 0.8, "all_electrons_eV": 33.38, "VASP_eV": {"Li and Mg at 400 eV": 15.53, "Li_sv and Mg_pv at 500 eV": 23.62, "Li_AE_GW and Mg_sv_GW at 900 eV": 35.37}, "error_in_%": {"Li and Mg at 400 eV": -53.5, "Li_sv and Mg_pv at 500 eV": -29.3, "Li_AE_GW and Mg_sv_GW at 900 eV": 6.0}}, {"distance_Å": 0.9, "all_electrons_eV": 22.23, "VASP_eV": {"Li and Mg at 400 eV": 12.94, "Li_sv and Mg_pv at 500 eV": 20.86, "Li_AE_GW and Mg_sv_GW at 900 eV": 23.21}, "error_in_%": {"Li and Mg at 400 eV": -41.8, "Li_sv and Mg_pv at 500 eV": -6.2, "Li_AE_GW and Mg_sv_GW at 900 eV": 4.4}}, {"distance_Å": 1.0, "all_electrons_eV": 15.54, "VASP_eV": {"Li and Mg at 400 eV": 10.82, "Li_sv and Mg_pv at 500 eV": 15.78, "Li_AE_GW and Mg_sv_GW at 900 eV": 16.04}, "error_in_%": {"Li and Mg at 400 eV": -30.4, "Li_sv and Mg_pv at 500 eV": 1.5, "Li_AE_GW and Mg_sv_GW at 900 eV": 3.2}}, {"distance_Å": 1.1, "all_electrons_eV": 11.36, "VASP_eV": {"Li and Mg at 400 eV": 9.031, "Li_sv and Mg_pv at 500 eV": 11.55, "Li_AE_GW and Mg_sv_GW at 900 eV": 11.6}, "error_in_%": {"Li and Mg at 400 eV": -20.5, "Li_sv and Mg_pv at 500 eV": 1.7, "Li_AE_GW and Mg_sv_GW at 900 eV": 2.2}}, {"distance_Å": 1.2, "all_electrons_eV": 8.602, "VASP_eV": {"Li and Mg at 400 eV": 7.498, "Li_sv and Mg_pv at 500 eV": 8.589, "Li_AE_GW and Mg_sv_GW at 900 eV": 8.717}, "error_in_%": {"Li and Mg at 400 eV": -12.8, "Li_sv and Mg_pv at 500 eV": -0.2, "Li_AE_GW and Mg_sv_GW at 900 eV": 1.3}}, {"distance_Å": 1.3, "all_electrons_eV": 6.665, "VASP_eV": {"Li and Mg at 400 eV": 6.165, "Li_sv and Mg_pv at 500 eV": 6.573, "Li_AE_GW and Mg_sv_GW at 900 eV": 6.723}, "error_in_%": {"Li and Mg at 400 eV": -7.5, "Li_sv and Mg_pv at 500 eV": -1.4, "Li_AE_GW and Mg_sv_GW at 900 eV": 0.9}}, {"distance_Å": 1.4, "all_electrons_eV": 5.217, "VASP_eV": {"Li and Mg at 400 eV": 5.005, "Li_sv and Mg_pv at 500 eV": 5.175, "Li_AE_GW and Mg_sv_GW at 900 eV": 5.25}, "error_in_%": {"Li and Mg at 400 eV": -4.1, "Li_sv and Mg_pv at 500 eV": -0.8, "Li_AE_GW and Mg_sv_GW at 900 eV": 0.6}}, {"distance_Å": 1.5, "all_electrons_eV": 4.081, "VASP_eV": {"Li and Mg at 400 eV": 4.002, "Li_sv and Mg_pv at 500 eV": 4.085, "Li_AE_GW and Mg_sv_GW at 900 eV": 4.105}, "error_in_%": {"Li and Mg at 400 eV": -1.9, "Li_sv and Mg_pv at 500 eV": 0.1, "Li_AE_GW and Mg_sv_GW at 900 eV": 0.6}}]}, "run_times": ["a free atom's levels in PySCF, in r²SCAN and then Hartree–Fock, to choose its frozen core, 2 runs (1 atoms): 2 to 3 s each on 16 vCPUs (AMD EPYC).", "all-electron runs of a free atom in PySCF: a search of its configurations in r²SCAN, and then LDA, PBE0, ωB97M-V, Hartree–Fock, MP2 and CCSD(T), 2 runs (1 atoms): 7 to 51 s each on 16 vCPUs (AMD EPYC).", "all-electron runs of the pair at each distance in PySCF: a search of its configurations in r²SCAN, and then LDA, PBE0, ωB97M-V, Hartree–Fock, MP2 and CCSD(T) (2 atoms): 392 s on 16 vCPUs (AMD EPYC).", "a search of the pair's configurations, in all-electron Hartree–Fock in PySCF (2 atoms): 31 s on 16 vCPUs (AMD EPYC).", "all-electron r²SCAN single points without spin in PySCF, of the pair and its atoms (2 atoms): 14 s on 16 vCPUs (AMD EPYC)."]}